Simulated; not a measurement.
{"material": "amorphous Zr₆₂Si₂₆Ti₁₂", "family": "amorphous metals", "design": {"base": "Zr", "second": "Ti", "second_percent": 12, "third": "Si", "third_percent": 26, "fourth": null, "fourth_percent": 0}, "nominal_atomic_percent": {"Si": 26.0, "Ti": 12.0, "Zr": 62.0}, "method": "The learned potential PET-MAD-S 1.6 cooled 6 melts of about 100 atoms (starting temperature 2400 to 2600 K) at 26 to 29 K/ps, with its pressure corrected to DFT's, to 45% of their starting temperature, and then to 300 K in a few ps. r²SCAN then relaxed each glass's atoms and volume at 0 K. So fast a quench leaves more disorder than a real glass has, and the composition may really crystallise or unmix. VASP then calculated the cells in r²SCAN at one k-point, without spin. A cell counts as relaxed if no force is over 0.15 eV/Å. A learned potential proposes how the ions follow a strain, and directions in which it slides are pinned. That can leave one cell's modulus a fifth too high. The moduli are Voigt's averages, an upper bound. Neighbours are counted within the mean of their solid-angle shells, and their means are over the atoms. The mean bond length is over all those pairs. The check against measurements used each kind of bond's median instead, and not this mean. In the list of neighbours alone, the pairs of Zr with any metal are instead counted up to the first minimum in each pair's radial distribution function, pooled over our metallic glasses: 4.06 Å for Ti–Zr and 4.18 Å for Zr–Zr. Those minima are broad, and cutoffs that were 0.1 Å shorter would lower the count around Zr by 2%. The longest of those pairs needn't touch. The solid-angle shells leave out a large atom's furthest neighbours, so the mean coordination number is under this list's average of 13.1, and the mean bond length is shorter than it would be over this list's pairs. Counts up to those minima weren't in the check against measurements. The formation energy is from the elements' crystals and molecules, whose runs had their own cutoff and k-meshes, with no correction.", "check_against_measurements": {"summary": "Against measurements on amorphous metals, this method's mean error, and its root-mean-square error in a change, were: density 3% high and 9% (31 cases); Young's modulus 9% low and 17% (58 cases, and 2 with no value). Over amorphous materials of all sorts, they were 1% high and 2% for 50 bond lengths, and 1% high and 13% for 53 coordination numbers. No formation energy or thermal conductivity was compared. Magnetisations were compared almost only for alloys rich in Fe, Co and Ni. The spins start parallel, so a dilute alloy can keep a moment here and really be no ferromagnet, as Co₄₅Y₅₅ did, with 0.12 T.", "properties": {"density": {"bar": "missed, with an error in a change of 9%, against a bar of 5.5% and 80% for predicting no change", "least_change_taken_as_resolved": "10%"}, "Young's modulus": {"bar": "missed, with an error in a change of 17% (20% among films), against a bar of 11% and 81% for predicting no change", "least_change_taken_as_resolved": "22%"}}}, "caution": "Some of these results are doubtful; see the notes after them.", "density_g_per_cm3": {"mean": 5.783, "standard_error": 0.007, "cells": 6}, "youngs_modulus_gpa": null, "mean_coordination": {"mean": 11.997, "standard_error": 0.039, "cells": 6}, "mean_bond_length_angstrom": {"mean": 3.085, "standard_error": 0.002, "cells": 6}, "formation_energy_ev_per_atom": {"mean": -0.404, "standard_error": 0.006, "cells": 6}, "reuss_lower_bound_on_youngs_modulus_gpa": null, "neighbours": {"Si": {"Si": {"number": 0.654, "median_distance_angstrom": 3.001}, "Ti": {"number": 1.25, "median_distance_angstrom": 2.673}, "Zr": {"number": 7.679, "median_distance_angstrom": 2.818}}, "Ti": {"Si": {"number": 2.708, "median_distance_angstrom": 2.673}, "Ti": {"number": 1.444, "median_distance_angstrom": 2.919}, "Zr": {"number": 8.917, "median_distance_angstrom": 3.171}}, "Zr": {"Si": {"number": 3.22, "median_distance_angstrom": 2.818}, "Ti": {"number": 1.726, "median_distance_angstrom": 3.171}, "Zr": {"number": 9.559, "median_distance_angstrom": 3.327}}}, "notes_on_the_results": {"why_null": "Values of youngs_modulus_gpa and reuss_lower_bound_on_youngs_modulus_gpa that aren't known to be sound are left out.", "remarks": ["Cell 6 gave no elastic constants. They came out unstable, which this method's noise can cause.", "For Si–Si, over half of the pairs counted lie more than 0.4 Å beyond the sum of their covalent radii, so the figures may take in near contacts as well as bonds."]}, "run_times": ["melt and quench on the learned potential PET-MAD-S 1.6, 6 runs (100 atoms): 3,836 to 7,049 s each on 4 vCPUs (AMD EPYC, Intel Xeon).", "r²SCAN relaxation in VASP, 6 runs (100 atoms): 801 to 2,194 s each on 16 vCPUs (AMD EPYC, Intel Xeon).", "r²SCAN elastic constants in VASP, 5 runs (100 atoms): 1,358 to 1,845 s each on 16 vCPUs (AMD EPYC, Intel Xeon).", "r²SCAN elastic constants in VASP, with no result: 2,315 s on 16 vCPUs (Intel Xeon)."]}